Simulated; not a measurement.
{"formula": "ScHf2Rh4Zn", "space_group": "R-3m", "property": "plasma frequency and Fermi velocity", "method": {"name": "r²SCAN", "program": "The DFT code and BoltzTraP2 26.3.1", "known_error": "In our tests on 28 metals, its plasma frequencies missed the measured ones by 13% in the median and were mostly too high, most of all in the magnets Fe and FeSn, at 1.7 and 2.6 times the measured."}, "notes": ["BoltzTraP2 interpolated the bands from 512 irreducible k-points. The sums over the Fermi surface are at 300 K, without spin–orbit coupling. The plasma frequency is Drude's, unscreened. All electrons are taken to have one mean free path λ, which isn't calculated. Correlations that make electrons heavier are left out."], "values": {"plasma_frequency_eV": 4.2, "rms_fermi_velocity_1e5_m_per_s": 4.14, "resistivity_times_mean_free_path_1e-16_ohm_m2": 12.8, "lowest_plasma_frequency_eV": 4.18, "highest_plasma_frequency_eV": 4.21, "resistivity_times_mean_free_path_along_best_axis_1e-16_ohm_m2": 12.8, "resistivity_times_mean_free_path_along_worst_axis_1e-16_ohm_m2": 12.8}, "structure": {"cell": {"a": 4.486, "c": 22.047}, "sites": [["Sc", "3a", 0, 0, 0], ["Hf", "6c", 0, 0, 0.2449], ["Rh", "6c", 0, 0, 0.1235], ["Rh", "6c", 0, 0, 0.3745], ["Zn", "3b", 0, 0, 0.5]], "relaxed_in": "r²SCAN", "starting_structure": "a calculated one from the Alexandria database"}, "ground_state": {"method": "r²SCAN", "program": "dft", "energy_above_hull_meV_per_atom": 20, "magnetic_order": "none"}, "notes_on_the_results": {"notes": ["The plasma frequency is 4.21 eV in the ab plane and 4.18 along c, with a root mean square of 4.20. On their own k-mesh, these sums have 0.63 states per eV and atom at the Fermi level."]}, "run_times": {"this_property": ["r²SCAN single point with band energies, 2 runs (8 atoms, 392 k-points): 21 s (bands at 88 k-points) and 28 s (bands at 169 k-points) on 4 vCPUs (AMD EPYC).", "r²SCAN single point with band energies, 3 runs (8 atoms, 392 k-points): from 13 s to 17 s (both of those: bands at 320 k-points) on 16 vCPUs (AMD EPYC), summing to 44 s.", "BoltzTraP2, band interpolation and Boltzmann transport, 3 runs (8 atoms, 5 bands): from 5 s (88 irreducible k-points) to 7 s (512 irreducible k-points) on 4 vCPUs (AMD EPYC), summing to 18 s.", "Together these used 16 vCPU-minutes."]}}